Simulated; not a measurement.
{"formula": "In7Bi", "space_group": "Fm-3m", "property": "optical response and colour of a metal", "method": {"name": "r²SCAN", "program": "dft", "known_error": "In our tests on 21 metals, its reflectance near 633 nm missed the measured one by 4 percentage points in the median, but by 19 to 28 in copper, TiN and AuAl₂, and in an earlier test by 38 in VN."}, "notes": ["The spectrum is that of independent particles, without local fields or spin–orbit coupling. The free electrons' damping isn't calculated, but taken as 0.1 eV. The transitions between bands are smeared by 0.1 eV, and their lifetimes, which would smooth peaks and dips, are left out.", "A reflectance is a flat surface's at normal incidence, and the colour is that of its mirror reflection in daylight. They and ε are means over polarisations. The film is free-standing and has that mean ε, and the sunlight is AM1.5G. The sphere is far smaller than the wavelength, and a value for a range is a mean over photon energy.", "The lowest plasmon is taken as the first energy at which ε₁ rises through zero with an ε₂ under 2, or under 5 if that zero is sharp. The strongest peak of energy loss can lie far higher. Over 8 eV ε₁ often grazes zero, so the plasmon can be many eV wide, and another zero could have counted. Its energy hasn't been tested against measurement."], "structure": {"cell": {"a": 9.569}, "sites": [["In", "4a", 0, 0, 0], ["In", "24d", 0, 0.25, 0.25], ["Bi", "4b", 0.5, 0.5, 0.5]], "relaxed_in": "r²SCAN", "starting_structure": "a calculated one, made by putting other elements into a structure from the Materials Project or the Crystallography Open Database and relaxing it with the learned potential PET-OMat"}, "values": {"unscreened_plasma_energy_of_free_electrons_eV": 6.94, "lowest_plasmon_eV": 11.25, "interband_onset_eV": null, "reflectance_percent": {"450 nm": 84, "550 nm": 87, "633 nm": 85, "650 nm": 85}, "permittivity_at_633_nm": {"ε1": -40, "ε2": 25}, "interband_ε2": {"0.5 eV": 205, "0.75 eV": 126, "1 eV": 74, "1.25 eV": 47, "1.5 eV": 35, "2 eV": 22, "3 eV": 7.3, "5 eV": 1.3}, "plasmonic_quality_−ε1/ε2_at_633_nm": 1.6, "colour_CIELAB": {"L*": 94, "a*": -1, "b*": 1, "C*": 1}, "sunlight_absorbed_by_an_opaque_piece_percent": 14, "daylight_through_a_10_nm_film_percent": 13, "absorption_of_a_small_sphere_in_water_um2_per_um3": {"400 to 700 nm": 5.2, "700 to 1350 nm": 1.4}, "mean_interband_ε2_from_800_to_2500_nm": 88}, "ground_state": {"method": "r²SCAN", "program": "dft", "energy_above_hull_meV_per_atom": 67, "magnetic_order": "none"}, "notes_on_the_results": {"notes": ["With the transitions between bands, the lowest plasmon lies at 11.25 eV, where the mean ε₁ rises through zero and ε₂, with the free electrons' part, is 0.12.", "The mean ε₂ of the transitions between bands is already over 1 at 0.3 eV, the lowest energy that is looked at, so no onset is given. A clear window, in which it stays under 1 just above the plasmon, is looked for only where the plasmon lies under 5 eV.", "The absorption of a small sphere of it in water has no strong, clear peak between 0.5 and 5 eV, but rises to 73 μm² per μm³ by 5 eV. The sphere's plasmon needs ε₁ near −3.5 and a small ε₂."]}, "run_times": {"this_property": ["r²SCAN single point with independent-particle optics (8 atoms, 7×7×7 k-mesh, 61 empty bands): 3.2 min on 4 vCPUs (AMD EPYC)."]}}